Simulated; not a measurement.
{"formula": "Sc2Pt2GeSi3", "space_group": "Cm", "property": "relaxed structure and formation energy", "method": {"name": "r²SCAN", "program": "dft", "known_error": "On alloys and other crystals with few anions or none in our tests, it missed measured formation enthalpies by 0.05 eV per atom and volumes by 1.5% on average. Its competing phases and elements may have used any of our builds. Put on one zero, their energies agreed within 0.13 meV per atom in nine of ten, but about one magnetic run in fifty ended in another state."}, "notes": ["A learned potential took the relaxation's first steps, and DFT finished it. No distortion of lower symmetry was looked for, except any that an order of spins or orbitals brings, so the crystal may be unstable against one.", "The values with spin–orbit coupling rest on a further run, with no atom moved. All the others leave it out.", "The hull is built from a list of measured and predicted phases of these elements, in the same method. Most of those were relaxed by a learned potential and then loosely by DFT, which in a few left the potential's cell as it was.", "In our tests the cohesive energies of 22 transition metals missed by 0.4 eV per atom on average, and a compound carries its elements' errors in proportion.", "The states at the Fermi level are averaged over about 0.1 eV.", "A label such as Sc1 counts that element's sites, in the structure's order.", "The formation energy is relative to hcp Sc (ferromagnetic in r²SCAN, unlike the real metal; the moments lower that metal by about 40 meV per Sc atom), fcc Pt, diamond Ge and diamond Si.", "Our list of phases has no other structure of this formula, so none was compared."], "structure": {"cell": {"a": 10.311, "b": 4.011, "c": 6.37, "beta": 97.27}, "sites": [["Sc", "2a", 0, 0, 0], ["Sc", "2a", 0.179, 0, 0.5021], ["Pt", "2a", 0.2678, 0, 0.02], ["Pt", "2a", 0.8944, 0, 0.4996], ["Ge", "2a", 0.5134, 0, 0.6985], ["Si", "2a", 0.4723, 0, 0.2972], ["Si", "2a", 0.7059, 0, 0.2088], ["Si", "2a", 0.7514, 0, 0.7936]], "relaxed_in": "r²SCAN", "before_relaxation": {"source": "a calculated one from the Open Quantum Materials Database", "space_group": "Cm", "cell": {"a": 10.362, "b": 4.039, "c": 6.388, "beta": 97.07}, "sites": [["Sc", "2a", 0, 0, 0], ["Sc", "2a", 0.1805, 0, 0.495], ["Pt", "2a", 0.2679, 0, 0.0105], ["Pt", "2a", 0.8975, 0, 0.4906], ["Ge", "2a", 0.5141, 0, 0.6995], ["Si", "2a", 0.4726, 0, 0.2914], ["Si", "2a", 0.7076, 0, 0.2016], ["Si", "2a", 0.7543, 0, 0.7825]]}}, "values": {"formation_energy_eV_per_atom": -0.83, "energy_above_hull_meV_per_atom": 124, "cohesive_energy_eV_per_atom": 5.49, "band_gap_eV": 0.0, "states_at_fermi_level_per_eV_per_atom": 0.25, "unenhanced_sommerfeld_coefficient_mJ_per_K2_per_mol_of_atoms": 0.59, "density_g_per_cm3": 8.09, "volume_Å3_per_atom": 16.33, "magnetic_order": "none", "formation_energy_with_spin_orbit_eV_per_atom": -0.822, "band_gap_with_spin_orbit_eV": 0.0, "states_at_fermi_level_with_spin_orbit_per_eV_per_atom": 0.25, "dimensions_of_bonding": 3, "is_polar": true, "nearest_neighbours_Å": {"Ge–Si": 2.45, "Pt–Si": 2.46, "Sc–Si": 2.73}, "neighbours": {"Sc1": "6 Si at 2.73 to 3.46 Å, 5 Pt (1 at 2.75 and 4 at 3.14 to 3.49 Å), 2 Ge at 2.79 Å and 1 Sc at 3.48 Å", "Sc2": "7 Si at 2.77 to 3.44 Å, 5 Pt (1 at 2.93, 2 at 2.99 and 2 at 3.31 Å), 2 Ge at 3.01 Å and 1 Sc at 3.48 Å", "Pt1": "5 Si (4 at 2.46 and 1 at 2.57 Å) and 5 Sc (1 at 2.75, 2 at 3.14 and 2 at 3.31 Å)", "Pt2": "4 Si (1 at 2.51, 1 at 2.53 and 2 at 2.57 Å), 2 Ge at 2.60 Å and 4 Sc (1 at 2.93, 2 at 2.99 and 1 at 3.24 Å)", "Ge": "2 Si at 2.45 and 2.54 Å, 2 Pt at 2.60 Å and 4 Sc (2 at 2.79 and 2 at 3.01 Å)", "Si1": "1 Ge at 2.54 Å, 1 Si at 2.54 Å, 3 Pt at 2.57 Å and 4 Sc (2 at 2.80 and 2 at 3.09 Å)", "Si2": "3 Pt (2 at 2.46 and 1 at 2.51 Å), 2 Si at 2.54 and 2.74 Å and 4 Sc (2 at 2.78 and 2 at 3.10 Å)", "Si3": "1 Ge at 2.45 Å, 3 Pt (2 at 2.46 and 1 at 2.53 Å), 3 Sc (1 at 2.73 and 2 at 2.77 Å) and 1 Si at 2.74 Å"}, "shortest_distances_of_other_pairs_Å": {"Pt–Pt": 3.75}, "lowest_mixture_of_other_formulas": [{"formula": "ScPtSi", "space_group": "Pnma", "share_of_atoms": 0.75, "formation_energy_eV_per_atom": -1.272, "structure_is_from": "the Materials Project"}, {"formula": "Ge", "share_of_atoms": 0.125}, {"formula": "Si", "share_of_atoms": 0.125}], "energy_above_that_mixture_meV_per_atom": 124}, "notes_on_the_results": {"notes": ["No lower state came from starting with parallel spins.", "Its electrons could fill whole bands, but these overlap the next by at least 1.13 eV."]}, "run_times": {"relaxation_and_ground_state": ["The learned potential PET-MAD, first guess at the structure, which DFT may not use (8 atoms): 19 s on 4 vCPUs (AMD EPYC).", "r²SCAN single point, 2 runs (8 atoms): 22 s (288 k-points, light settings) and 25 s (72 k-points, spin-polarised) on 4 vCPUs (Intel Xeon).", "r²SCAN single point, 3 runs (8 atoms): from 7 s (750 k-points) to 10 s (288 k-points, spin-polarised, light settings) on 16 vCPUs (AMD EPYC), summing to 24 s.", "r²SCAN relaxation, 2 runs (8 atoms): 13 s (300 k-points, 7 steps) and 15 s (750 k-points, 3 steps) on 16 vCPUs (AMD EPYC).", "r²SCAN single point with band energies (8 atoms, 360 k-points, bands at 501 k-points): 12 s on 16 vCPUs (AMD EPYC).", "r²SCAN single point with density of states (8 atoms, 162 k-points, 1,296-point k-mesh for the density of states): 8 s on 16 vCPUs (AMD EPYC).", "r²SCAN+SOC single point with density of states (8 atoms, 162 k-points, 1,296-point k-mesh for the density of states): 35 s on 16 vCPUs (AMD EPYC).", "Together these used 33 vCPU-minutes."]}}